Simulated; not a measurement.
{"formula": "Ho6Ni2Ga", "space_group": "Immm", "property": "optical response and colour of a metal", "method": {"name": "r²SCAN", "program": "our DFT code", "known_error": "In our tests on 21 metals, its reflectance near 633 nm missed the measured one by 4 percentage points in the median, but by 19 to 28 in copper, TiN and AuAl₂, and in an earlier test by 38 in VN."}, "notes": ["The spectrum is that of independent particles, without local fields or spin–orbit coupling. The free electrons' damping isn't calculated, but taken as 0.1 eV. The transitions between bands are smeared by 0.1 eV, and their lifetimes, which would smooth peaks and dips, are left out.", "A reflectance is a flat surface's at normal incidence, and the colour is that of its mirror reflection in daylight. They and ε are means over polarisations. The film is free-standing and has that mean ε, and the sunlight is AM1.5G. The sphere is far smaller than the wavelength, and a value for a range is a mean over photon energy.", "The 4f electrons of Ho are held in the core, so every transition from or to them is missing.", "The lowest plasmon is taken as the first energy at which ε₁ rises through zero with an ε₂ under 2, or under 5 if that zero is sharp. The strongest peak of energy loss can lie far higher. Over 8 eV ε₁ often grazes zero, so the plasmon can be many eV wide, and another zero could have counted. Its energy hasn't been tested against measurement.", "The remaining notes are on the crystal's structure and ground state.", "Ho is calculated as trivalent, with its 4f electrons held in the core, so their moment and levels are left out. Its PAW file is pslibrary's, regenerated with an added f projector that was set by agreement with VASP."], "structure": {"cell": {"a": 9.179, "b": 9.516, "c": 9.795}, "sites": [["Ho", "8l", 0, 0.3035, 0.2345], ["Ho", "8m", 0.1935, 0, 0.1726], ["Ho", "8n", 0.2851, 0.3206, 0], ["Ni", "4g", 0, 0.1504, 0], ["Ni", "4i", 0, 0, 0.3778], ["Ga", "2b", 0, 0.5, 0.5], ["Ga", "2d", 0.5, 0, 0.5]], "relaxed_in": "r²SCAN", "starting_structure": "a calculated one from the Materials Project"}, "values": {"unscreened_plasma_energy_of_free_electrons_eV": 1.84, "least_unscreened_plasma_energy_over_polarisations_eV": 1.57, "polarisation_of_plasmon_and_onset": "along a", "lowest_plasmon_eV": 13.41, "interband_onset_eV": null, "reflectance_percent": {"450 nm": 50, "550 nm": 55, "633 nm": 57, "650 nm": 58}, "permittivity_at_633_nm": {"ε1": -3.9, "ε2": 21}, "interband_ε2": {"0.5 eV": 60, "0.75 eV": 46, "1 eV": 40, "1.25 eV": 31, "1.5 eV": 27, "2 eV": 20, "3 eV": 12, "5 eV": 5.5}, "plasmonic_quality_−ε1/ε2_at_633_nm": 0.19, "colour_CIELAB": {"L*": 79, "a*": 1, "b*": 5, "C*": 5}, "sunlight_absorbed_by_an_opaque_piece_percent": 42, "daylight_through_a_10_nm_film_percent": 26, "width_of_hyperbolic_range_eV": 0.0, "absorption_of_a_small_sphere_in_water_um2_per_um3": {"400 to 700 nm": 18, "700 to 1350 nm": 5.0}, "mean_interband_ε2_from_800_to_2500_nm": 39}, "ground_state": {"method": "r²SCAN", "program": "our DFT code", "energy_above_hull_meV_per_atom": 2, "magnetic_order_without_4f_moments": "none"}, "notes_on_the_results": {"notes": ["The free electrons' plasma energy is 1.84 eV (2.1 along a, 1.6 along b and 1.8 along c). The plasmon is given for light polarised along a, where the crystal conducts best. That polarisation's ε₁ first rises through zero at 0.77 eV, but with an ε₂ of 38 that is too damped to count as a plasmon. The lowest zero that is sharp, or has little loss, is the plasmon at 13.41 eV.", "For light polarised along a, the ε₂ of the transitions between bands is already over 1 at 0.3 eV, the lowest energy that is looked at, so no onset is given. A clear window, in which it stays under 1 just above the plasmon, is looked for only where the plasmon lies under 5 eV.", "At 633 nm, by axis, ε is −0.45 + 17i along a, −4.2 + 18i along b and −7.0 + 26i along c. Depending on the polarisation, it reflects 52% along a, 57% along b and 63% along c, a contrast of 11 points.", "The absorption of a small sphere of it in water has no strong, clear peak between 0.5 and 5 eV, but rises to 98 μm² per μm³ by 5 eV. The sphere's plasmon needs ε₁ near −3.5 and a small ε₂.", "From 0.92 eV to 1.44 eV, ε₁ is negative for one polarisation and positive for another, and that is the widest of several such stretches. But to count as hyperbolic it has to be larger in size than ε₂ in both, and no such range is 0.05 eV wide. Within that stretch it comes nearest at 1.06 eV, where ε is 0.48 + 30i along a, −6.3 + 40i along b and 6.1 + 42i along c."]}, "run_times": {"this_property": ["Our DFT code, r²SCAN single point with independent-particle optics (18 atoms, 192 k-points, 315 bands, k·p interpolation between the k-points): 2.3 min on 16 vCPUs (AMD EPYC)."]}}